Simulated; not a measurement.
{"formula": "NbO2", "space_group": "I4_1/a", "property": "a dopant's or impurity's charge states, levels and formation energy", "of": {"defect": "interstitial B"}, "series": ["Guests between the atoms in NbO2 (I4_1/a)", "B between the atoms in different crystals"], "results": {"r²SCAN": {"method": {"name": "r²SCAN supercell at one k-point, searched from several starting structures in PBEsol, corrected for its size, and set against HSE06's band edges, with the energies of the states that are stable or nearly so from a larger supercell of 192 atoms at four k-points", "program": "VASP 6.6.1 for the supercells and the alignment of the band edges, and our DFT code for the host's permittivities, gap in HSE06 and competing phases, with our own scripts for the search, the relaxations and the size correction", "known_error": "As it's run here, against 10 measured levels of interstitials (all in Si or Ge), this method was 0.08 eV off on average, or 7% of the gap (18% at worst), where guessing mid-gap is 27% off. Any that it didn't find in the gap (2) count as at its edge. That passed our mark. The tests of the method as it's run here weren't blind: the calculation, and our rules for which values count, were refined after results on those cases had been seen, though nothing was fitted to them. Formation energies were checked only for 8 interstitial 3d metals in Si, and were 0.43 eV (16%) from measured ones on average, and mostly too low.", "formation_energies": "They are VASP's, all raised by 0.22 eV, which is our DFT code's difference from it on single points at a charge of +3, each with its own elements. That is because VASP's PAW files here are lighter."}, "values": {"host_band_gap_in_HSE06_eV": 1.5, "stable_charges": null, "transition_levels": [{"charges": "+3/+2", "above_valence_band_eV": null, "below_conduction_band_eV": null}], "formation_energy_with_fermi_level_at_valence_band_top_eV": {"+3": null, "+2": null}, "formation_energy_with_fermi_level_in_mid_gap_eV": null, "growth_for_these_energies": {"favours_the_defect": "most", "chemical_potentials_from_elements_at_0_K_eV": {"B": -0.87}, "in_equilibrium_with": ["solid NbB from the Materials Project", "solid NbBO₄ from the Materials Project"]}, "unpaired_electrons": {"+3": 0, "+2": 1}}, "bader_charges": {"method": "Bader's partition of r²SCAN's density in our DFT code, on VASP's structures and spins, in units of e. They are usually much smaller than formal charges.", "by_the_cell's_charge": {"+7": {"guest": 2.42, "nearest_neighbours": [{"element": "O", "count": 4, "mean_charge": -1.43, "in_the_perfect_crystal": -1.24}]}, "+5": {"guest": 2.43, "nearest_neighbours": [{"element": "O", "count": 4, "mean_charge": -1.44, "in_the_perfect_crystal": -1.23}]}, "+3": {"guest": 2.42, "nearest_neighbours": [{"element": "O", "count": 4, "mean_charge": -1.45, "in_the_perfect_crystal": -1.23}]}}}, "second_code": {"method": "Our DFT code repeated the stable states in r²SCAN as single points on VASP's structures and spins, with its own PAW files and its own energies of the elements. It then searched each for a lower electronic state, with the spin free and the atoms held. The structures, the band edges, any change in a larger supercell and any hydrogen-like estimate are taken from the first calculation, so those aren't checked. For a localised carrier only the closed shell at its structure was repeated, since its energy is taken from that.", "search_by_charge": {"+7": "It found no state more than 0.05 eV lower.", "+5": "It found no state more than 0.05 eV lower.", "+3": "It found no state more than 0.05 eV lower."}}}, "HSE06": {"method": {"name": "HSE06 supercell at one k-point, with the atoms relaxed from where r²SCAN left them after a search in PBEsol, and corrected for its size, with r²SCAN's changes of energy in a larger supercell of 192 atoms at four k-points", "program": "Our DFT code, after the semilocal runs in VASP 6.6.1, with our own scripts for the search, the relaxations and the size correction", "known_error": "As it's run here, against 9 measured levels of interstitials (all in Si or Ge), this method was 0.13 eV off on average, or 12% of the gap (28% at worst), where guessing mid-gap is 26% off. Any that it didn't find in the gap (2) count as at its edge. That missed our pass mark, since it lacked over a fifth of the levels. It gave no value for 1 more. The tests of the method as it's run here weren't blind: the calculation, and our rules for which values count, were refined after results on those cases had been seen, though nothing was fitted to them."}, "values": {"host_band_gap_eV": 1.5, "stable_charges": null, "transition_levels": [{"charges": "+7/+5", "above_valence_band_eV": null, "below_conduction_band_eV": null}, {"charges": "+5/+3", "above_valence_band_eV": null, "below_conduction_band_eV": null}, {"charges": "+3/+2", "above_valence_band_eV": null, "below_conduction_band_eV": null}, {"charges": "+2/+1", "above_valence_band_eV": null, "below_conduction_band_eV": null}, {"charges": "+1/0", "above_valence_band_eV": null, "below_conduction_band_eV": null}]}}, "DD-RSH-CAM": {"method": {"name": "DD-RSH-CAM supercell at one k-point, with the atoms relaxed from where r²SCAN left them after a search in PBEsol, and corrected for its size, with r²SCAN's changes of energy in a larger supercell of 192 atoms at four k-points", "program": "Our DFT code, after the semilocal runs in VASP 6.6.1, with our own scripts for the search, the relaxations and the size correction", "known_error": "As it's run here, against 9 measured levels of interstitials (all in Si or Ge), this method was 0.23 eV off on average, or 20% of the gap (54% at worst), and mostly too high, where guessing mid-gap is 26% off. Any that it didn't find in the gap (2) count as at its edge. That missed our pass mark, since it lacked over a fifth of the levels. It gave no value for 1 more. The tests of the method as it's run here weren't blind: the calculation, and our rules for which values count, were refined after results on those cases had been seen, though nothing was fitted to them."}, "values": {"host_band_gap_eV": 1.53, "stable_charges": null, "transition_levels": [{"charges": "+7/+5", "above_valence_band_eV": null, "below_conduction_band_eV": null}, {"charges": "+5/+3", "above_valence_band_eV": null, "below_conduction_band_eV": null}, {"charges": "+3/+2", "above_valence_band_eV": null, "below_conduction_band_eV": null}, {"charges": "+2/+1", "above_valence_band_eV": null, "below_conduction_band_eV": null}, {"charges": "+1/0", "above_valence_band_eV": null, "below_conduction_band_eV": null}]}}}, "explaining_quantities": {"about": "These are for the first supercell, and the charges that came out stable, except those whose energy is only an estimate. Each functional relaxes from the last one's structure, and stops once it's predicted to gain under 8 meV more (16 in r²SCAN, after its first step), so distances may be a few hundredths of an Å off its own minimum, or still the last one's. One k-point can split bonds that should be equal, by as much as 6% for a soft centre in a narrow gap, and so a splitting of that size doesn't show a real distortion. A guest's move off its site may be false too. Orbitals are Kohn–Sham ones at the supercell's one k-point, which misses the band edges, and count from that functional's own valence-band top with no correction for the cell's charge, so they aren't transition levels. The nearest atoms needn't all be bonded.", "host_band_edges_on_r²SCAN's_structure_with_the_mean_potentials_aligned": {"r²SCAN": {"valence_band_top_eV": 0.0, "conduction_band_bottom_eV": 0.7}, "HSE06": {"valence_band_top_eV": -0.5, "conduction_band_bottom_eV": 1.0}}, "host_static_permittivity_in_r²SCAN_principal_values": [21.6, 35.6, 35.6], "r²SCAN": {"moments_and_shares": "within VASP's atomic spheres", "by_charge": {"+7": {"is_settled": false, "nearest_atoms_Å": {"O": [1.49, 1.49, 1.51, 1.53]}, "largest_move_of_a_host_atom_Å": 0.5, "the_cell's_moment_μB": 0, "highest_filled_orbital": {"eV": 0.22, "percent_on_the_guest": 0}, "lowest_empty_orbital": {"eV": 0.77, "percent_on_the_guest": 0}}, "+5": {"is_settled": false, "nearest_atoms_Å": {"O": [1.47, 1.49, 1.49, 1.5]}, "largest_move_of_a_host_atom_Å": 0.46, "the_cell's_moment_μB": 0, "highest_filled_orbital": {"eV": 0.22, "percent_on_the_guest": 0}, "lowest_empty_orbital": {"eV": 0.58, "percent_on_the_guest": 0}}, "+3": {"is_settled": false, "nearest_atoms_Å": {"O": [1.47, 1.49, 1.49, 1.5]}, "the_cell's_moment_μB": 0, "highest_filled_orbital": {"eV": 0.09, "percent_on_the_guest": 0}, "lowest_empty_orbital": {"eV": 0.76, "percent_on_the_guest": 0}}, "+2": {"is_settled": false, "nearest_atoms_Å": {"O": [1.47, 1.49, 1.49, 1.5]}, "percent_of_the_trapped_carrier_on_the_guest": 0}}}, "HSE06": {"moments_and_shares": "Hirshfeld's and Voronoi's, in our DFT code", "by_charge": {"+7": {"is_settled": false, "nearest_atoms_Å": {"O": [1.5, 1.5, 1.5, 1.51]}, "the_cell's_moment_μB": 0, "highest_filled_orbital": {"percent_on_the_guest": 0}, "lowest_empty_orbital": {"eV": 1.61, "percent_on_the_guest": 0}}, "+5": {"is_settled": false, "nearest_atoms_Å": {"O": [1.47, 1.49, 1.5, 1.5]}, "largest_move_of_a_host_atom_Å": 0.46, "the_cell's_moment_μB": 0, "highest_filled_orbital": {"eV": 0.45, "percent_on_the_guest": 0}, "lowest_empty_orbital": {"eV": 1.64, "percent_on_the_guest": 0}}, "+3": {"is_settled": false, "nearest_atoms_Å": {"O": [1.47, 1.49, 1.5, 1.5]}, "the_cell's_moment_μB": 0, "highest_filled_orbital": {"eV": 0.16, "percent_on_the_guest": 0}, "lowest_empty_orbital": {"eV": 1.59, "percent_on_the_guest": 0}}, "+2": {"is_settled": false, "nearest_atoms_Å": {"O": [1.47, 1.48, 1.5, 1.5]}, "the_cell's_moment_μB": 1, "moment_on_the_guest_μB": 0.0, "highest_filled_orbital": {"eV": 0.8, "percent_on_the_guest": 0}, "lowest_empty_orbital": {"eV": 1.62, "percent_on_the_guest": 0}}}}, "DD-RSH-CAM": {"moments_and_shares": "Hirshfeld's and Voronoi's, in our DFT code", "by_charge": {"+7": {"is_settled": false, "nearest_atoms_Å": {"O": [1.49, 1.49, 1.5, 1.5]}, "the_cell's_moment_μB": 0, "highest_filled_orbital": {"eV": 0.2, "percent_on_the_guest": 0}, "lowest_empty_orbital": {"eV": 1.65, "percent_on_the_guest": 0}}, "+5": {"is_settled": false, "nearest_atoms_Å": {"O": [1.46, 1.48, 1.49, 1.5]}, "largest_move_of_a_host_atom_Å": 0.46, "the_cell's_moment_μB": 0, "highest_filled_orbital": {"eV": 0.44, "percent_on_the_guest": 0}, "lowest_empty_orbital": {"eV": 1.67, "percent_on_the_guest": 0}}, "+3": {"is_settled": false, "nearest_atoms_Å": {"O": [1.47, 1.48, 1.49, 1.5]}, "the_cell's_moment_μB": 0, "highest_filled_orbital": {"eV": 0.15, "percent_on_the_guest": 0}, "lowest_empty_orbital": {"eV": 1.62, "percent_on_the_guest": 0}}, "+2": {"is_settled": false, "nearest_atoms_Å": {"O": [1.46, 1.48, 1.49, 1.5]}, "the_cell's_moment_μB": 1, "moment_on_the_guest_μB": 0.0, "highest_filled_orbital": {"eV": 0.77, "percent_on_the_guest": 0}, "lowest_empty_orbital": {"eV": 1.64, "percent_on_the_guest": 0}}}}}, "structure": {"host": {"relaxed_in": "r²SCAN", "relaxed_by": "our DFT code", "origin_choice": 2, "cell": {"a": 13.726, "c": 5.99}, "sites": [["Nb", "16f", 0.114, 0.1244, 0.4736], ["Nb", "16f", 0.1251, 0.3845, 0.2206], ["O", "16f", 0.0127, 0.3742, 0.9898], ["O", "16f", 0.0259, 0.3757, 0.5032], ["O", "16f", 0.1251, 0.0129, 0.2573], ["O", "16f", 0.125, 0.0239, 0.7486]], "starting_structure": "a measured one from the Crystallography Open Database"}, "defect_in_r²SCAN": {"supercell_vectors_Å": [[-6.863, -6.863, -2.995], [-6.863, 6.863, -2.995], [0.0, 0.0, -11.981]], "the_16_nearest_atoms_from_the_guest_by_charge_Å": {"+7, not settled": [["O", -0.28, -1.27, -0.72], ["O", 0.3, 1.27, -0.71], ["O", -1.32, 0.3, 0.67], ["O", 1.33, -0.3, 0.69], ["Nb", 1.75, -1.93, -0.88], ["Nb", -1.72, 1.94, -0.95], ["Nb", -1.8, -1.96, 0.84], ["O", 0.26, 1.76, 2.15], ["Nb", 1.81, 1.97, 0.84], ["O", -0.28, -1.77, 2.17], ["O", -1.81, 0.42, -2.25], ["O", 1.77, -0.46, -2.28], ["Nb", 1.7, 1.5, -2.49], ["Nb", -1.83, 1.71, 2.27], ["Nb", 1.77, -1.7, 2.33], ["Nb", -1.77, -1.55, -2.48]], "+5, not settled": [["O", 1.31, -0.16, 0.64], ["O", -0.27, -1.26, -0.73], ["O", -1.27, 0.2, 0.75], ["O", 0.11, 1.32, -0.71], ["Nb", 1.76, -1.71, -1.05], ["Nb", 1.74, 2.0, 0.56], ["Nb", -2.05, 1.7, -0.59], ["O", -0.22, -1.74, 2.15], ["Nb", -1.76, -1.97, 0.87], ["O", 1.72, -0.11, -2.31], ["O", 0.32, 1.97, 2.15], ["O", -1.79, 0.45, -2.31], ["Nb", -1.62, 1.78, 2.13], ["Nb", 1.67, 1.91, -2.09], ["Nb", 1.83, -1.6, 2.31], ["Nb", -1.71, -1.54, -2.49]], "+3, not settled": [["O", 1.31, -0.17, 0.65], ["O", -0.26, -1.28, -0.72], ["O", 0.12, 1.3, -0.72], ["O", -1.28, 0.21, 0.75], ["Nb", 1.77, -1.75, -1.02], ["Nb", 1.77, 1.97, 0.55], ["Nb", -2.01, 1.76, -0.63], ["Nb", -1.75, -1.94, 0.9], ["O", -0.2, -1.74, 2.18], ["O", 1.74, -0.17, -2.3], ["O", 0.34, 1.97, 2.12], ["O", -1.79, 0.42, -2.28], ["Nb", -1.59, 1.83, 2.16], ["Nb", 1.71, 1.86, -2.08], ["Nb", 1.84, -1.6, 2.31], ["Nb", -1.71, -1.54, -2.47]], "+2, not settled": [["O", 1.31, -0.16, 0.65], ["O", -0.26, -1.27, -0.72], ["O", 0.11, 1.31, -0.71], ["O", -1.27, 0.22, 0.76], ["Nb", 1.76, -1.75, -1.01], ["Nb", 1.76, 1.98, 0.56], ["Nb", -2.01, 1.77, -0.63], ["Nb", -1.78, -1.9, 0.93], ["O", -0.18, -1.78, 2.18], ["O", 1.75, -0.16, -2.28], ["O", -1.8, 0.42, -2.26], ["O", 0.33, 1.97, 2.13], ["Nb", -1.61, 1.81, 2.16], ["Nb", 1.7, 1.87, -2.06], ["Nb", 1.8, -1.6, 2.34], ["Nb", -1.73, -1.52, -2.46]]}}}, "notes": {"on all the methods": ["The perfect crystal gains by a distortion that a defect or a carrier set off in another calculation, so it is probably unstable at 0 K. These numbers count from the undistorted form, and a state whose cell has taken up that distortion comes out too low.", "Charges from +7 to −1 were calculated, in a supercell of 96 atoms whose images lie 10.2 Å apart. There, at one mean-value k-point, away from Γ, VASP relaxed 166 defect structures with PBEsol, and then, with r²SCAN, the best at each charge that the defect held. A relaxation stops, often at its first step in the second functional, once it is predicted to gain under 4 meV more in the first or 8 meV in the second (16 after its first step), and that gain is counted. One that runs out of steps may have up to 50 meV left. The size correction (after Kumagai and Oba) uses a static permittivity of 22 to 36 by axis. Of the structures in PBEsol, 36 began from random places, at charges of +7, +4 and +3, and 16 of these came to no usable end. Where PBEsol left other forms near the best there, the lowest few were relaxed in r²SCAN too. Last, eight in PBEsol began from the best structure of a nearby charge, which led to a lower state at a charge of +5. That stage, with its finds carried to nearby charges, lowered the first supercell's own state by 0.48 eV at +5. Since the first supercell's size can decide between close structures, three more of them, at charges of +7 and +3, were relaxed in r²SCAN in a larger one too. No clearly lower state came of that.", "Only its likeliest places and some random ones were calculated, so a lower one may have been missed.", "A guest that takes a host atom's site, and leaves that atom between the others, can count as this defect too, but the search often misses such forms. The values aren't compared with those of the two as separate defects, which may cost less.", "Only the nearest neighbours are listed, so longer bonds may be left out.", "Every value leaves out spin–orbit coupling, which in r²SCAN hardly changes the host's gap.", "The host was relaxed with its symmetry kept. On a coarser k-mesh that both codes took, VASP's gap with the supercell's PAW files differs from our DFT code's in HSE06 by −0.031 eV (−2.1%).", "DD-RSH-CAM's share of exact exchange comes from the electronic permittivity in r²SCAN, and wasn't made self-consistent. Fitted to the screening in the random-phase approximation on r²SCAN's bands, its inverse range is 1.37 Å⁻¹.", "The search can still miss a lower structure. In 91 settled defects of a random sample, twelve further random starting structures at each charge that they held lowered the least energy at some Fermi level by over 0.1 eV in 11, in r²SCAN's first supercell. The median of those falls was 0.4 eV (17% of the gap), and the largest 1.9 eV. Counting unstable charges too, 27 of 424 states fell by over 0.1 eV. This record's values include no such further random structures.", "At a charge of +5, the search's last stage replaced its earlier state, for a gain of under 0.5 eV. That earlier state could still be the lower in a larger supercell or a hybrid.", "To scale any error here, 0.1 eV is 6.7% of this crystal's gap in HSE06. The tests and other runs of ours that the methods' notes cite mostly used earlier builds of the programs."], "on r²SCAN": ["Aligned by the mean electrostatic potential, HSE06's valence-band top lies 0.50 eV below r²SCAN's, and its conduction-band bottom 0.31 eV above r²SCAN's, whose gap is 0.70 eV with the supercell's settings. Unless it is said below, a deep level stays put while those edges move, so its depth changes by that edge's shift.", "With r²SCAN, VASP also relaxed the states that are stable or nearly so in a larger supercell, of 192 atoms whose images lie 13.2 Å apart, and corrected them likewise. That changed their energies by +0.68 eV at +7, +0.03 eV at +5, +0.12 eV at +4, +0.11 eV at +3, +0.13 eV at +2 with the electron trapped and +0.08 eV at +2 with the electron trapped in another way. In that cell they and the perfect crystal were last relaxed with four k-points in place of one, which by itself changed their energies by up to 0.07 eV, except that a state with a trapped or a widely spread carrier kept one, and takes that change from a state without it. The results include those changes, while the structures and the relaxation that follows a capture are the first cell's. Any other charge takes the change of the nearest one that was repeated without a trapped carrier. Counting from the valence-band top, the first cell alone gave (+7/+3) unsettled at 0.64 eV; (+3/+2) at 1.16 eV; (+2/+1) not settled; (+1/0) not settled. Not all of that is settled. A still larger cell might move the formation energy by up to as much again, either way.", "It isn't known whether the defect can turn negative.", "At a charge of +3, it has 4 O at 1.49 Å. At a charge of +5, it has 4 O at 1.47 to 1.50 Å. At a charge of +7, it has 4 O at 1.49 to 1.53 Å. At a charge of +2 the defect has the localised electron. It is shared by two Nb that were already bonded, and hold 23% of its orbital each. Their bond shortens from 2.70 to 2.66 Å. The first Nb's 6 bonds to O, of 1.98 to 2.15 Å, lengthen by 0.02 Å.", "From its element at 0 K, whatever else that would form, it costs 0.87 eV less.", "The following capture's numbers are only for information, and aren't settled, since the energy of one of its two charges isn't. At a charge of +2 the defect can capture a hole from the valence-band top, which frees 1.14 eV. The atoms then move, by 1.4 amu^½ Å in mass-weighted distance, and give 0.28 eV to phonons, so the emission peaks at 0.86 eV. Of that relaxation, 0.11 eV is the correction for the cell's size, mostly for the ions' polarisation beyond it. The motion and its forces are only those within the cell. By the forces that set off that motion, the phonons' mean energy is 76 meV, and so the Huang–Rhys factor is 3.7. That makes the band 0.34 eV wide at half its height in the cold, and 0.36 eV at 300 K. The two states' parabolas cross 0.66 eV up, which is the classical barrier to capture without light. Any error in HSE06's gap passes into these energies.", "At a charge of +7 at least one starting structure didn't settle, or moved atoms too far out for this cell, and is left out. At a charge of +3 the search's last stage found a form 0.5 eV lower in PBEsol. It isn't counted, since it moved atoms too far out for this cell, may have distorted the crystal as a whole, or didn't settle in r²SCAN, so such a state isn't ruled out, and the energy and levels at that charge may be off by as much. At a charge of +7 the correction for the cell's size is 1.8 eV. It takes the charge as a point, and hasn't been tested here at so high a charge, so what rests on that state is less sure than usual. The search stops at a charge of +7, though the defect may have more electrons to lose. So a level may be missing, and the formation energy too high where the Fermi level is low.", "These further numbers aren't settled. A state at a charge of +4 isn't counted, since a carrier might trap itself more deeply. A state at a charge of +1 isn't counted, since this method can't put a further, loosely held electron on the same footing as the trapped first one. If they are counted, then by r²SCAN's own states, at +7, +5, +4, +3, +2 and +1, without the trapped one, the metastable (+5/+4) lies 0.72 eV above the valence-band top, and the metastable (+2/+1) lies 0.09 eV below the conduction-band bottom. A carrier in a wide orbital is counted from its band edge there, and moves with it from r²SCAN to HSE06. The energy of so spread an electron depends on the cell. At its one k-point, the perfect crystal's lowest empty level lies 0.05 eV above the conduction-band bottom. With a calculated band mass of 8.6 free-electron masses, a hydrogen-like model would bind the electron at a charge of +6 by roughly 6.3 eV, though it doesn't hold for so tight an orbit.", "At a charge of +2 the electron is loosely trapped. In our tests such ones came out up to 1.1 eV deeper than in HSE06, so that charge's energy and levels aren't settled. At a charge of +7, but for the move of the valence-band top to HSE06's, holes are bound hardly more deeply than in the perfect crystal, if at all, and may lie on the host. So that charge isn't counted. At a charge of +5, but for the move of the valence-band top to HSE06's, holes are bound hardly more deeply than in the perfect crystal, if at all, and may lie on the host. So that charge isn't counted. At a charge of +3 a lower form was found that couldn't be counted, so its energy and levels aren't settled. That charge may be the lowest in mid-gap, so the energy there isn't settled. Whether a charge more positive than +3 is stable isn't known, since that turns on an energy that this method can't give. Whether a charge more negative than +2 is stable isn't known, since that turns on an energy that this method can't give.", "These numbers aren't settled, and are only for information. The charges that came out stable are +7, +5, +3, +2, +1 and 0. With the Fermi level at the valence-band top, the formation energy came out at −2.85 eV at a charge of +7, −2.18 eV at +5, −0.85 eV at +3, 0.28 eV at +2, 1.62 eV or less at +1 and 3.04 eV or less at 0. A bound isn't a run's energy, but that of the next charge with a weakly bound carrier added. A localised carrier's energy is from an orbital of the distorted cell without it, and moves with its band edge from r²SCAN to HSE06. Counted from the valence-band top, the runs put the level (+7/+5) at 0.34 eV, the level (+5/+3) at 0.67 eV and the level (+3/+2) at 1.14 eV. In mid-gap the formation energy came out at 1.40 eV.", "O₂ is taken as no richer than at 1000 K and 1 bar, and all else is at 0 K.", "The chemical potentials rest on energies at 0 K in r²SCAN, by our DFT code, of the elements, the host and any competing phases, each relaxed within its symmetry and searched for lower magnetic states in small cells. Those phases were picked from lists of known and predicted crystals by earlier calculations and learned potentials' estimates, so one may have been missed. Unmeasured cells that seem to be only the host with a little of the guest weren't counted.", "Between the charges +7 and +5 this B's Bader charge changes by only 0.01 e, so the carriers that make that difference probably lie mostly on the host's atoms.", "Between the charges +5 and +3 this B's Bader charge changes by only 0.01 e, so the carriers that make that difference probably lie mostly on the host's atoms."], "on HSE06": ["Our DFT code then relaxed the perfect cell and seven of the defect's structures in HSE06, on the same lattice. The perfect cell's atoms moved by up to 0.03 Å, which gained 0.30 eV, and the defect's structures were given the same moves beforehand. The valence-band top and the gap of 1.50 eV are HSE06's by our DFT code for the crystal's own cell, whose atoms were relaxed likewise, but on a k-mesh and with its symmetry kept. That hardly changed the gap.", "The study in r²SCAN has these doubts. At a charge of +2 the electron is loosely trapped. In our tests such ones came out up to 1.1 eV deeper than in HSE06, so that charge's energy and levels aren't settled. At a charge of +7, but for the move of the valence-band top to HSE06's, holes are bound hardly more deeply than in the perfect crystal, if at all, and may lie on the host. So that charge isn't counted. At a charge of +5, but for the move of the valence-band top to HSE06's, holes are bound hardly more deeply than in the perfect crystal, if at all, and may lie on the host. So that charge isn't counted. At a charge of +3 a lower form was found that couldn't be counted, so its energy and levels aren't settled. That charge may be the lowest in mid-gap, so the energy there isn't settled. Whether a charge more positive than +3 is stable isn't known, since that turns on an energy that this method can't give. Whether a charge more negative than +2 is stable isn't known, since that turns on an energy that this method can't give. The hybrid started only from its structures, so a level beside a charge of +7, +5 and +3 isn't settled here either.", "A carrier is widely spread in the hybrid. Such an electron's level is less sure.", "At each structure's end our DFT code searched for a lower electronic state, with the net spin free. The atoms were held in that search, so it can miss a state that is lower only once they have moved. At a charge of +1 the state that counts is that search's, with opposed moments and no net spin, and lies 0.30 eV below the state with no net spin from which the search began, which is part of its gain on relaxing.", "With r²SCAN, VASP also relaxed the states that are stable or nearly so in a larger supercell, of 192 atoms whose images lie 13.2 Å apart, and corrected them likewise. That changed their energies by +0.68 eV at +7, +0.03 eV at +5, +0.12 eV at +4, +0.11 eV at +3 and +0.08 eV at +2. In that cell they and the perfect crystal were last relaxed with four k-points in place of one, which by itself changed their energies by up to 0.07 eV, except that a state with a trapped or a widely spread carrier kept one, and takes that change from a state without it. HSE06 wasn't run in that cell, and its energies at those charges are given the same changes. Any other charge takes the change of the nearest one that was repeated without a trapped carrier. Where its own electron is spread and not trapped, that state takes the change of the one without it.", "As the Fermi level rises through the gap, the defect's charge seems to go from +7 to +5, then +3, then +2, then +1, then 0. (+7/+5) isn't settled: at a charge of +6, its electron might trap itself in so polar a crystal, and no distortion that would trap it was calculated. Whatever that state's energy, the charges +7 and +5 cross 0.32 eV above the valence-band top and 1.18 eV below the conduction-band bottom. The charge of +5 may not be stable at all, since the state at a charge of +6 may lie lower. (+5/+3) isn't settled: at a charge of +4, its electron might trap itself in so polar a crystal, and no distortion that would trap it was calculated. Whatever that state's energy, the charges +5 and +3 cross 0.65 eV above the valence-band top and 0.85 eV below the conduction-band bottom. The charge of +3 may not be stable at all, since the state at a charge of +4 may lie lower. (+3/+2) isn't settled, and came out 1.16 eV above the valence-band top and 0.34 eV below the conduction-band bottom. (+2/+1) isn't settled: at a charge of +1, a further electron may well be held like the one before it, but this method can't show by how much. (+1/0) isn't settled: at a charge of +1, a further electron may well be held like the one before it, but this method can't show by how much. It isn't known whether the defect can turn negative.", "Counting from the valence-band top, the study from r²SCAN's energies, in the same gap, has (+7/+5) unsettled at 0.33 eV; (+5/+3) unsettled at 0.66 eV; (+3/+2) at 1.14 eV; (+2/+1) not settled; (+1/0) not settled. That study's energy at a charge of +2 isn't plain r²SCAN's, whose self-interaction tends to spread a carrier. The trapped electron's energy is taken from its orbital, as calculated in the same structure without that carrier. Not all of that study's levels are settled.", "At a charge of +3, it has 4 O at 1.47 to 1.50 Å. At a charge of +2, with one unpaired electron and 57% of the atoms' spin on two Nb, it has 4 O at 1.47 to 1.50 Å. At a charge of +5, it has 4 O at 1.47 to 1.50 Å. At a charge of +7, it has 4 O at 1.50 Å.", "At a charge of +1 it can rearrange, but the best such structure that was found misses being stable by 0.47 eV where it comes nearest: it has 3 O at 1.39 Å.", "The defect's own relaxation in HSE06 gained 1.04 eV at +7, 0.64 eV at +5, 0.32 eV at +3, 0.31 eV at +2 and 0.69 eV at +1. At a charge of +2 a carrier has a wide orbital, which in so small a cell gains up to 0.12 eV too much by exchange with itself, so it may be bound that much less. With self-interaction taken out, the study in r²SCAN traps an electron 0.36 eV from the conduction-band bottom, at a charge of +2. Methods can differ by half an eV or more on such a carrier, even on one structure.", "The following capture's numbers are only for information, and aren't settled, since its level isn't. At a charge of +2 the defect can capture a hole from the valence-band top, which frees 1.16 eV. The atoms then move, by 1.2 amu^½ Å in mass-weighted distance, and give 0.51 eV to phonons, so the emission peaks at 0.65 eV. Of that relaxation, 0.14 eV is the correction for the cell's size, mostly for the ions' polarisation beyond it. The motion and its forces are only those within the cell. By the forces that set off that motion, the phonons' mean energy is 77 meV, and so the Huang–Rhys factor is 6.6. That makes the band 0.47 eV wide at half its height in the cold, and 0.49 eV at 300 K. The two states' parabolas cross 0.21 eV up, which is the classical barrier to capture without light. Any error in HSE06's gap passes into these energies.", "At a charge of +7 at least one starting structure didn't settle, or moved atoms too far out for this cell, and is left out. At a charge of +3 the search's last stage found a form 0.5 eV lower in PBEsol. It isn't counted, since it moved atoms too far out for this cell, may have distorted the crystal as a whole, or didn't settle in r²SCAN, so such a state isn't ruled out, and the energy and levels at that charge may be off by as much. At a charge of +7 the correction for the cell's size is 1.5 eV. It takes the charge as a point, and hasn't been tested here at so high a charge, so what rests on that state is less sure than usual. The search stops at a charge of +7, though the defect may have more electrons to lose. So a level may be missing where the Fermi level is low.", "These further numbers aren't settled. A state at a charge of +4 isn't counted, since a carrier is held only weakly or loosely, and a distortion that wasn't calculated might trap it. If it is counted, then by HSE06's own states, at +7, +5, +4, +3, +2 and +1, the metastable (+5/+4) lies 0.46 eV below the conduction-band bottom, (+2/+1) lies 0.31 eV inside the conduction band and the uncounted state at a charge of +4 misses being stable by 0.39 eV. The energy of so spread an electron depends on the cell. At its one k-point, the perfect crystal's lowest empty level lies 0.09 eV above the conduction-band bottom, and the electron gains up to 0.12 eV by exchange with itself."], "on DD-RSH-CAM": ["Our DFT code then relaxed the perfect cell and seven of the defect's structures in DD-RSH-CAM, on the same lattice. The perfect cell's atoms moved by up to 0.04 Å, which gained 0.40 eV, and the defect's structures were given the same moves beforehand. The valence-band top and the gap of 1.53 eV are DD-RSH-CAM's by our DFT code for the crystal's own cell, whose atoms were relaxed likewise, but on a k-mesh and with its symmetry kept. That narrowed the gap by 0.02 eV. DD-RSH-CAM's share of exact exchange falls from 100% at short range to 10% at long range, which is the inverse of the crystal's electronic permittivity, and is half way between at 0.3 Å. Where a band edge is made of d levels whose shell isn't full, DD-RSH-CAM's gap can be far too wide: by 1 to 3 eV in the monoxides from MnO to NiO (Liu et al., 2020, J. Phys.: Condens. Matter 32, 015502). In our tests it is 0.7 eV too wide in TiO₂, whose shell is empty, and in LiCoO₂, whose cobalt has no moment, it is 6.5 eV where HSE06 gives 4.2.", "The study in r²SCAN has these doubts. At a charge of +2 the electron is loosely trapped. In our tests such ones came out up to 1.1 eV deeper than in HSE06, so that charge's energy and levels aren't settled. At a charge of +7, but for the move of the valence-band top to HSE06's, holes are bound hardly more deeply than in the perfect crystal, if at all, and may lie on the host. So that charge isn't counted. At a charge of +5, but for the move of the valence-band top to HSE06's, holes are bound hardly more deeply than in the perfect crystal, if at all, and may lie on the host. So that charge isn't counted. At a charge of +3 a lower form was found that couldn't be counted, so its energy and levels aren't settled. That charge may be the lowest in mid-gap, so the energy there isn't settled. Whether a charge more positive than +3 is stable isn't known, since that turns on an energy that this method can't give. Whether a charge more negative than +2 is stable isn't known, since that turns on an energy that this method can't give. The hybrid started only from its structures, so a level beside a charge of +7, +5 and +3 isn't settled here either.", "At each structure's end our DFT code searched for a lower electronic state, with the net spin free. The atoms were held in that search, so it can miss a state that is lower only once they have moved. At a charge of +1 the state that counts is that search's, with opposed moments and no net spin, and lies 0.28 eV below the state with no net spin from which the search began, which is part of its gain on relaxing.", "With r²SCAN, VASP also relaxed the states that are stable or nearly so in a larger supercell, of 192 atoms whose images lie 13.2 Å apart, and corrected them likewise. That changed their energies by +0.68 eV at +7, +0.03 eV at +5, +0.12 eV at +4, +0.11 eV at +3 and +0.08 eV at +2. In that cell they and the perfect crystal were last relaxed with four k-points in place of one, which by itself changed their energies by up to 0.07 eV, except that a state with a trapped or a widely spread carrier kept one, and takes that change from a state without it. DD-RSH-CAM wasn't run in that cell, and its energies at those charges are given the same changes. Any other charge takes the change of the nearest one that was repeated without a trapped carrier. Where its own electron is spread and not trapped, that state takes the change of the one without it.", "As the Fermi level rises through the gap, the defect's charge seems to go from +7 to +5, then +3, then +2, then +1, then 0. (+7/+5) isn't settled: at a charge of +6, its electron might trap itself in so polar a crystal, and no distortion that would trap it was calculated. Whatever that state's energy, the charges +7 and +5 cross 0.41 eV above the valence-band top and 1.12 eV below the conduction-band bottom. The charge of +5 may not be stable at all, since the state at a charge of +6 may lie lower. (+5/+3) isn't settled: at a charge of +4, its electron might trap itself in so polar a crystal, and no distortion that would trap it was calculated. Whatever that state's energy, the charges +5 and +3 cross 0.69 eV above the valence-band top and 0.84 eV below the conduction-band bottom. The charge of +3 may not be stable at all, since the state at a charge of +4 may lie lower. (+3/+2) isn't settled, and came out 1.10 eV above the valence-band top and 0.43 eV below the conduction-band bottom. (+2/+1) isn't settled: at a charge of +1, a further electron may well be held like the one before it, but this method can't show by how much. (+1/0) isn't settled: at a charge of +1, a further electron may well be held like the one before it, but this method can't show by how much. It isn't known whether the defect can turn negative.", "Counting from the valence-band top, the study from r²SCAN's energies, in HSE06's gap of 1.5 eV, has (+7/+5) unsettled at 0.33 eV; (+5/+3) unsettled at 0.66 eV; (+3/+2) at 1.14 eV; (+2/+1) not settled; (+1/0) not settled. That puts (+3/+2) 0.36 eV below HSE06's conduction-band bottom. That study's energy at a charge of +2 isn't plain r²SCAN's, whose self-interaction tends to spread a carrier. The trapped electron's energy is taken from its orbital, as calculated in the same structure without that carrier. Not all of that study's levels are settled.", "At a charge of +3, it has 4 O at 1.47 to 1.50 Å. At a charge of +2, with one unpaired electron and 49% of the atoms' spin on two Nb, it has 4 O at 1.46 to 1.50 Å. At a charge of +5, it has 4 O at 1.46 to 1.50 Å. At a charge of +7, it has 4 O at 1.49 Å.", "At a charge of +1 it can rearrange, but the best such structure that was found misses being stable by 0.39 eV where it comes nearest: it has 3 O at 1.38 Å.", "The defect's own relaxation in DD-RSH-CAM gained 1.20 eV at +7, 0.78 eV at +5, 0.39 eV at +3, 0.38 eV at +2 and 0.69 eV at +1. With self-interaction taken out, the study in r²SCAN traps an electron 0.36 eV from the conduction-band bottom, at a charge of +2. Methods can differ by half an eV or more on such a carrier, even on one structure.", "The following capture's numbers are only for information, and aren't settled, since its level isn't. At a charge of +2 the defect can capture a hole from the valence-band top, which frees 1.10 eV. The atoms then move, by 1.2 amu^½ Å in mass-weighted distance, and give 0.48 eV to phonons, so the emission peaks at 0.62 eV. Of that relaxation, 0.14 eV is the correction for the cell's size, mostly for the ions' polarisation beyond it. The motion and its forces are only those within the cell. By the forces that set off that motion, the phonons' mean energy is 77 meV, and so the Huang–Rhys factor is 6.3. That makes the band 0.45 eV wide at half its height in the cold, and 0.47 eV at 300 K. The two states' parabolas cross 0.20 eV up, which is the classical barrier to capture without light. Any error in DD-RSH-CAM's gap passes into these energies.", "At a charge of +7 at least one starting structure didn't settle, or moved atoms too far out for this cell, and is left out. At a charge of +3 the search's last stage found a form 0.5 eV lower in PBEsol. It isn't counted, since it moved atoms too far out for this cell, may have distorted the crystal as a whole, or didn't settle in r²SCAN, so such a state isn't ruled out, and the energy and levels at that charge may be off by as much. At a charge of +7 the correction for the cell's size is 1.4 eV. It takes the charge as a point, and hasn't been tested here at so high a charge, so what rests on that state is less sure than usual. The search stops at a charge of +7, though the defect may have more electrons to lose. So a level may be missing where the Fermi level is low.", "These further numbers aren't settled. A state at a charge of +4 isn't counted, since a carrier is held only weakly or loosely, and a distortion that wasn't calculated might trap it. If it is counted, then by DD-RSH-CAM's own states, at +7, +5, +4, +3, +2 and +1, the metastable (+5/+4) lies 0.75 eV below the conduction-band bottom, (+2/+1) lies 0.23 eV inside the conduction band and the uncounted state at a charge of +4 misses being stable by 0.09 eV."]}, "run_times": ["HSE06 single point, with a search for lower states, in our DFT code, 2 runs (96 to 97 atoms): 494 to 1,229 s each on 8 vCPUs (AMD EPYC, Intel Xeon).", "HSE06 relaxation, with a search for lower states, in our DFT code, 9 runs (96 to 97 atoms): 731 to 7,885 s each on 8 vCPUs (AMD EPYC, Intel Xeon).", "HSE06 band edges of the host in our DFT code (48 atoms): 78 s on 16 vCPUs (AMD EPYC).", "HSE06 relaxation of the host's own cell in our DFT code (48 atoms): 531 s on 8 vCPUs (AMD EPYC).", "HSE06 band edges of the host in our DFT code (48 atoms): 174 s on 8 vCPUs (AMD EPYC).", "DD-RSH-CAM single point, with a search for lower states, in our DFT code, 2 runs (96 to 97 atoms): 1,129 to 3,382 s each on 8 vCPUs (Intel Xeon).", "DD-RSH-CAM relaxation, with a search for lower states, in our DFT code, 9 runs (96 to 97 atoms): 3,167 to 12,122 s each on 8 vCPUs (AMD EPYC, Intel Xeon).", "DD-RSH-CAM band edges of the host in our DFT code (48 atoms): 197 s on 16 vCPUs (AMD EPYC).", "DD-RSH-CAM relaxation of the host's own cell in our DFT code (48 atoms): 778 s on 8 vCPUs (AMD EPYC).", "DD-RSH-CAM band edges of the host in our DFT code (48 atoms): 281 s on 8 vCPUs (AMD EPYC).", "HSE06 single point of a reference in our DFT code (12 atoms): 20 s on 8 vCPUs (AMD EPYC).", "r²SCAN single point, with a search for lower states, in our DFT code, 5 runs (96 to 97 atoms): 232 to 639 s each on 8 vCPUs (Intel Xeon).", "r²SCAN single point of a reference in our DFT code (12 atoms): 4 s on 8 vCPUs (AMD EPYC)."]}